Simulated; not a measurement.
{"formula": "Ce5V2O12", "space_group": "P1", "property": "Bader charges", "method": {"name": "r²SCAN+U (U = 1 eV on Ce and 1 eV on V), with Bader's analysis of the density", "program": "our DFT code", "known_error": "In our tests on over 100 crystals, our DFT code's and VASP's mean charges of an element differed by 0.01 e in the median, and by about 0.3 e at most, in perchlorates, where our DFT code's match a calculation with all the electrons."}, "notes": ["Sites are numbered by element in the order of the structure's list, and are given only where an element's atoms differ by 0.05 e or more.", "A Bader charge is not an oxidation state: in a salt it's usually smaller, and in an alloy it also counts how the atoms share the space.", "Our own script averages the atoms' charges, and gives any maximum of the density on a bond between two like atoms of a non-metal or metalloid to those atoms.", "Electrons between the atoms, as in an electride, count as an atom's unless the density has a maximum there.", "The remaining notes are on the crystal's structure and ground state.", "r²SCAN+U can choose the wrong magnetic order, or give one to a crystal that really has none.", "With a U, an order of the d orbitals can distort a crystal far more than it really does."], "caution": "The crystal's structure or ground state is in some doubt; see the notes after the results.", "structure": {"cell": {"a": 5.883, "b": 6.952, "c": 7.516, "alpha": 105.51, "beta": 90.15, "gamma": 114.94}, "sites": [["Ce", "1a", 0, 0, 0], ["Ce", "1a", 0.0051, 0.0054, 0.4926], ["Ce", "1a", 0.3119, 0.6243, 0.1555], ["Ce", "1a", 0.6215, 0.2427, 0.8095], ["Ce", "1a", 0.6264, 0.2487, 0.3023], ["V", "1a", 0.0841, 0.6241, 0.6587], ["V", "1a", 0.5461, 0.6242, 0.6435], ["O", "1a", 0.2151, 0.9511, 0.7321], ["O", "1a", 0.219, 0.9389, 0.2291], ["O", "1a", 0.2916, 0.6225, 0.8327], ["O", "1a", 0.3144, 0.626, 0.469], ["O", "1a", 0.407, 0.3108, 0.0731], ["O", "1a", 0.4098, 0.2971, 0.5695], ["O", "1a", 0.7175, 0.9345, 0.2262], ["O", "1a", 0.7349, 0.9515, 0.7367], ["O", "1a", 0.8063, 0.6223, 0.8249], ["O", "1a", 0.8235, 0.6261, 0.4748], ["O", "1a", 0.8905, 0.2972, 0.5648], ["O", "1a", 0.9071, 0.3127, 0.0759]], "relaxed_in": "r²SCAN+U (U = 1 eV on Ce and 1 eV on V)", "starting_structure": "a calculated one from the Alexandria database"}, "values": {"mean_charges_e": {"Ce": 2.28, "V": 2.06, "O": -1.29}, "charges_of_unlike_sites_e": {"Ce1": 2.27, "Ce2": 2.3, "Ce3": 2.25, "Ce4": 2.3, "Ce5": 2.28, "V1": 2.12, "V2": 2.0, "O1": -1.27, "O2": -1.33, "O3": -1.2, "O4": -1.25, "O5": -1.34, "O6": -1.28, "O7": -1.34, "O8": -1.29, "O9": -1.3, "O10": -1.3, "O11": -1.28, "O12": -1.34}, "mean_basin_volumes_Å3": {"Ce": 16.9, "V": 7.4, "O": 13.9}}, "ground_state": {"method": "r²SCAN+U", "program": "our DFT code", "energy_above_hull_meV_per_atom": 19, "magnetic_order": "ferromagnetic", "kind_of_order_is_decided_in_this_method": false}, "notes_on_the_results": {"notes": ["The remaining notes are on the crystal's structure and ground state.", "The crystal's relaxation began in space group C2/m with 19 atoms in the primitive cell, and didn't keep that symmetry.", "One structure of this formula that might lie lower, Ce₅V₂O₁₂ (from Alexandria, space group C2/m, with 19 atoms in its primitive cell), went uncalculated, so the energy above the hull may be too low.", "The magnetic order is undecided, since the lowest states are too close to rank with confidence.", "The crystal comes out as a metal with its U, which suits insulators: a U favours moments, and an order of charges or orbitals that would open a gap can be missed."]}, "run_times": {"this_property": ["Our DFT code, r²SCAN+U single point with Bader charges (19 atoms, 420 k-points, spin-polarised): 26 min on 16 vCPUs (Intel Xeon)."]}}